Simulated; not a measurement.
{"formula": "Sc13Mg3", "space_group": "Amm2", "property": "electric field gradients and quadrupole couplings", "method": {"name": "r²SCAN", "program": "dft", "known_error": "In our tests on 74 crystals, none a known magnet or with a U, 83 quadrupole couplings lay typically 10% from the measured ones, but small ones can be far off, and in four salts with nearly degenerate d orbitals Fe's Mössbauer splittings were mostly 1.6 to 3 times too large."}, "notes": ["The gradients are for atoms at rest. Vzz is the tensor's principal value of largest size. A coupling is the size of eQVzz/h, for the isotope's tabulated quadrupole moment Q (Stone, IAEA, INDC(NDS)-0833, 2021). A site's number counts its element's sites in the structure's order.", "The gradients are those of the magnetic state, whose order, uneven filling of the orbitals or slight distortion can give a site a gradient or an asymmetry that the structure's symmetry forbids. Where it makes a site's atoms differ, the largest is given. An NQR line leaves out the hyperfine field of that order, which would split it.", "The remaining notes are on the crystal's structure and ground state.", "r²SCAN can give a metal moments that are too large, or that the real one lacks, and can choose the wrong order."], "caution": "Some of these results are doubtful; see the notes after them.", "values": {"sites": {"Sc1": {"Vzz_1e21_V_per_m2": 0.94, "asymmetry": 0.64, "Vzz_axis": "along a (towards a neighbouring Mg)", "isotope": "45Sc", "quadrupole_coupling_size_MHz": 4.98, "highest_NQR_line_MHz": 1.02}, "Sc2": {"Vzz_1e21_V_per_m2": 1.1, "asymmetry": 0.52, "Vzz_axis": "along c", "isotope": "45Sc", "quadrupole_coupling_size_MHz": 5.86, "highest_NQR_line_MHz": 1.22}, "Sc3": {"Vzz_1e21_V_per_m2": 1.01, "asymmetry": 0.65, "Vzz_axis": "along c", "isotope": "45Sc", "quadrupole_coupling_size_MHz": 5.38, "highest_NQR_line_MHz": 1.1}, "Sc4": {"Vzz_1e21_V_per_m2": 0.69, "asymmetry": 0.02, "Vzz_axis": "along its bonds to Mg and Sc", "isotope": "45Sc", "quadrupole_coupling_size_MHz": 3.67, "highest_NQR_line_MHz": 0.786}, "Sc5": {"Vzz_1e21_V_per_m2": -0.33, "asymmetry": 0.8, "Vzz_axis": "at 35° to its shortest bond (to Sc)", "isotope": "45Sc", "quadrupole_coupling_size_MHz": 1.78, "highest_NQR_line_MHz": 0.355}, "Sc6": {"Vzz_1e21_V_per_m2": 0.65, "asymmetry": 0.13, "Vzz_axis": "at 75° to its shortest bond (to Sc)", "isotope": "45Sc", "quadrupole_coupling_size_MHz": 3.46, "highest_NQR_line_MHz": 0.74}, "Sc7": {"Vzz_1e21_V_per_m2": -0.4, "asymmetry": 0.84, "Vzz_axis": "at 41° to its shortest bond (to Sc)", "isotope": "45Sc", "quadrupole_coupling_size_MHz": 2.11, "highest_NQR_line_MHz": 0.418}, "Mg1": {"Vzz_1e21_V_per_m2": 0.69, "asymmetry": 0.42, "isotope": "25Mg", "quadrupole_coupling_size_MHz": 3.32, "highest_NQR_line_MHz": 0.966}, "Mg2": {"Vzz_1e21_V_per_m2": 1.0, "asymmetry": 0.51, "isotope": "25Mg", "quadrupole_coupling_size_MHz": 4.82, "highest_NQR_line_MHz": 1.38}}}, "structure": {"cell": {"a": 6.528, "b": 10.638, "c": 11.311}, "sites": [["Sc", "2a", 0, 0, 0], ["Sc", "2a", 0, 0, 0.5002], ["Sc", "2b", 0.5, 0, 0.4994], ["Sc", "4c", 0.2457, 0, 0.7523], ["Sc", "4d", 0, 0.2548, 0.8287], ["Sc", "4e", 0.5, 0.2476, 0.8379], ["Sc", "8f", 0.2502, 0.2468, 0.5828], ["Mg", "2b", 0.5, 0, 0.0039], ["Mg", "4c", 0.2544, 0, 0.2451]], "relaxed_in": "r²SCAN", "starting_structure": "a calculated one from the Alexandria database"}, "ground_state": {"method": "r²SCAN", "program": "dft", "energy_above_hull_meV_per_atom": 40, "magnetic_order": "ferromagnetic"}, "notes_on_the_results": {"notes": ["At Mg1 and Mg2, a coarser mesh of k-points may change the gradient by up to a quarter, or by 0.04 × 10²¹ V/m² where it is small.", "Where the asymmetry is near 1, Vzz's sign and axis say little."]}, "run_times": {"this_property": ["r²SCAN single point with electric field gradients, 2 runs (16 atoms, spin-polarised): 1.7 min (250 k-points) and 3.2 min (448 k-points) on 16 vCPUs (AMD EPYC)."]}}